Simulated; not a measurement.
{"formula": "Cs2YCuBr6", "space_group": "Fm-3m", "property": "effective masses", "method": {"name": "r²SCAN+rVV10 without spin–orbit coupling or phonons, as the bare bands' conductivity masses, averaged over each edge's carriers at 300 K", "program": "The DFT code and BoltzTraP2 26.3.1", "known_error": "In our tests against HSE06 with spin–orbit coupling, r²SCAN's mean masses were 8% off for the electrons of 12 semiconductors and 13% off for the holes of nine, which were mostly too light."}, "notes": ["The distance to the next band is the least at one k-point, among the states within 0.1 eV of the edge.", "Spin–orbit coupling splits a degenerate valence top, and in our tests on nine cubic crystals made the holes' density-of-states mass 1.8 times lighter.", "The remaining notes are on the crystal's structure and ground state.", "r²SCAN binds monovalent Cu in halides too weakly against divalent Cu and the metal, by 0.3 to 0.5 eV for each Cu atom in our tests against measurement. So it makes the real CuCl, CuBr and CuI unstable, and halides with less Cu too stable.", "r²SCAN+rVV10 puts Cu's and Ag's filled d levels too high, so such a compound's gap is typically 1 to 2 eV too narrow, and can close."], "structure": {"cell": {"a": 10.871}, "sites": [["Cs", "8c", 0.25, 0.25, 0.25], ["Y", "4a", 0, 0, 0], ["Cu", "4b", 0.5, 0.5, 0.5], ["Br", "24e", 0.2556, 0, 0]], "relaxed_in": "r²SCAN+rVV10", "starting_structure": "a calculated one from the Materials Project"}, "values": {"electron_mass_mₑ": 0.52, "electron_density_of_states_mass_mₑ": 1.0, "effective_density_of_conduction_states_at_300_K_per_cm3": 2.6e+19, "conduction_bottom_at": "X", "distance_to_the_next_conduction_band_eV": 0.12, "hole_mass_mₑ": 1.9, "hole_density_of_states_mass_mₑ": 11, "effective_density_of_valence_states_at_300_K_per_cm3": 9.5e+20, "valence_top_at": "L", "distance_to_the_next_valence_band_eV": 0.0}, "ground_state": {"method": "r²SCAN+rVV10", "program": "dft", "energy_above_hull_meV_per_atom": 29, "magnetic_order": "none"}, "notes_on_the_results": {"notes": ["Two bands meet at the valence top, to within 5 meV."]}, "run_times": {"this_property": ["r²SCAN+rVV10 single point with band energies, 3 runs (10 atoms, 3×3×3 k-mesh): from 6 s (bands at 1 k-point) to 11 s (bands at 16 k-points) on 4 vCPUs (Intel Xeon), summing to 26 s.", "r²SCAN+rVV10 single point with band energies, 4 runs (10 atoms, 3×3×3 k-mesh): from 15 s (bands at 246 k-points) to 24 s (bands at 320 k-points) on 16 vCPUs, summing to 75 s.", "BoltzTraP2, band interpolation and Boltzmann transport (10 atoms, 6 bands, 329 irreducible k-points): 11 s on 4 vCPUs (AMD EPYC).", "Together these used 22 vCPU-minutes."]}}